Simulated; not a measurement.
{"formula": "LiPrO2", "space_group": "P2_1/c", "property": "point defect", "of": {"defect": "Li vacancy"}, "method": {"name": "r²SCAN supercell at one k-point, searched from several starting structures in PBEsol, corrected for its size, and set against HSE06's band edges", "program": "VASP 6.6.1, with our DFT code for the band edges and the permittivity, and pydefect 0.10.1 for the correction", "known_error": "This sort of defect wasn't checked systematically, but donors' levels deeper than 0.1 eV were 0.4 eV from measured ones on average, and anion vacancies' 0.6 eV, and localised holes were up to 0.8 eV too deep; formation energies were 0.5 eV off for Schottky and Frenkel pairs, nearly all in halides, and a like calculation of neutral oxygen vacancies was 0.8 eV off."}, "notes": ["Charges from +3 to −1 were calculated, in a supercell of 64 atoms whose images lie 9.5 Å apart. There, at one mean-value k-point, away from Γ, VASP relaxed 13 defect structures with PBEsol, and then, with r²SCAN, the best at each charge that the defect held. A relaxation stops, often at its first step in the second functional, once it is predicted to gain under 4 meV more in the first or 8 meV in the second, and that gain is counted. One that runs out of steps may have up to 50 meV left. The size correction (after Kumagai and Oba) uses a static permittivity of 15.1 to 19.5 by axis.", "Aligned by the mean electrostatic potential, HSE06's valence-band top lies 0.74 eV below r²SCAN's, and its conduction-band bottom 0.22 eV above r²SCAN's, whose gap is 3.99 eV with the supercell's settings. The 4f electrons of Pr are held in the core, so any band edge, level or trapping that they would bring is left out. Unless it is said below, a deep level stays put while those edges move, so its depth changes by that edge's shift.", "The competing phases have Pr only as trivalent, so a real phase with another valence could raise the defect's least cost.", "A real Pr ion may take a hole itself, and turn tetravalent, so a state or level that has holes on other atoms may not be real.", "The remaining notes are on the crystal's structure and ground state.", "Pr is calculated as trivalent, with its 4f electrons held in the core, so their moment and levels are left out. Its PAW file is pslibrary's, regenerated with an added f projector that was set by agreement with VASP.", "Pr's filled 4f level can really lie above the anions' bands, and narrow the gap greatly.", "The gap in r²SCAN is usually too narrow, unless a real 4f level lies inside it."], "caution": "Some of these results are doubtful; see the notes after them.", "structure": {"cell": {"a": 5.813, "b": 6.146, "c": 5.827, "beta": 102.26}, "sites": [["Li", "4e", 0.1638, 0.1418, 0.1888], ["Pr", "4e", 0.2989, 0.57, 0.1984], ["O", "4e", 0.0733, 0.6305, 0.7961], ["O", "4e", 0.4084, 0.2386, 0.9838]], "relaxed_in": "r²SCAN", "starting_structure": "a calculated one from the Materials Project"}, "values": {"host_band_gap_eV": 4.96, "stable_charges": [0, -1], "further_charges_may_be_stable": true, "transition_levels": [{"charges": "0/-1", "above_valence_band_eV": 0.77, "below_conduction_band_eV": 4.19, "kind": "hole localised at the defect"}], "formation_energy_with_fermi_level_at_valence_band_top_eV": {"+1": 1.9, "0": 1.54, "-1": 2.31}, "formation_energy_with_fermi_level_in_mid_gap_eV": -0.17, "growth_for_these_energies": {"favours_the_defect": "most", "chemical_potentials_from_elements_at_0_K_eV": {"Li": -2.45}, "in_equilibrium_with": ["O₂ gas at 1000 K and 1 bar", "solid Pr₂O₃ from the Materials Project"]}, "opposite_growth": {"chemical_potentials_from_elements_at_0_K_eV": {"Li": -0.02}, "in_equilibrium_with": ["solid Li₂O from the Materials Project", "solid LiPr₂O₃ from Alexandria"], "adds_to_formation_energy_eV": 2.43}, "unpaired_electrons": {"0": 1, "-1": 0}, "capture_of_a_carrier": {"charge_before": 0, "captures": "electron", "zero_phonon_line_eV": 4.19, "relaxation_energy_eV": 1.04, "mean_phonon_energy_meV": 44, "huang_rhys_factor": 23.7, "classical_barrier_to_nonradiative_capture_eV": 2.39, "emission_peak_if_radiative_eV": 3.15, "emission_width_at_300_K_eV": 0.61}}, "ground_state": {"method": "r²SCAN", "program": "our DFT code", "energy_above_hull_meV_per_atom": 0, "magnetic_order_without_4f_moments": "none"}, "notes_on_the_results": {"notes": ["At the level (0/−1) the hole is localised on a single O (one with 1 Li and 3 Pr neighbours). Its energy is taken from the orbital that it empties, in the distorted cell with that orbital filled, since r²SCAN would spread it out, and moves with the valence-band top from r²SCAN to HSE06. It isn't known whether the defect can turn positive, since no starting structure put a second hole into the first one's distortion.", "At a charge of −1, its 4 nearest O (at first 1.90 to 2.13 Å away) move about 0.15 Å outwards. At a charge of 0 the defect has the localised hole. 70% of its orbital is on one O, with 11% on another O nearby. The first O's bond to Li, of 1.83 Å, lengthens by 0.07 Å, and its 3 bonds to Pr, of 2.33 to 2.43 Å, lengthen by 0.16 Å. The O moves 0.18 Å relative to those neighbours.", "At a charge of +1 it or the atoms near it can rearrange, but the best such structure that was found misses being stable by 0.36 eV where it comes nearest: one O atom nearby moves 1.2 Å towards the site, and then has 1 O at 1.52 Å.", "At a charge of 0 the defect can capture an electron from the conduction-band bottom, which frees 4.19 eV. The atoms then move, by 3.5 amu^½ Å in mass-weighted distance, and give 1.04 eV to phonons, so the emission peaks at 3.15 eV. Of that relaxation, 0.38 eV is the correction for the cell's size, mostly for the ions' polarisation beyond it. The motion and its forces are only those within the cell. By the forces that set off that motion, the phonons' mean energy is 44 meV, and so the Huang–Rhys factor is 24. That makes the band 0.50 eV wide at half its height in the cold, and 0.61 eV at 300 K. The two states' parabolas cross 2.4 eV up, which is the classical barrier to capture without light. Any error in HSE06's gap passes into these energies. Stiff modes rule the phonons' mean energy, so the Huang–Rhys factor is a lower bound. The electron is taken from its band's edge, though by this method it first traps itself in this crystal, by perhaps 0.24 eV, which would lower the zero-phonon line by as much. In our tests in GaN, this method's emission peaks were 0.15 to 0.9 eV too low.", "By this method a hole also traps itself in the perfect crystal, by 0.27 eV, so no more than the rest of its depth binds it to the defect.", "O₂ is taken as no richer than at 1000 K and 1 bar, and all else is at 0 K. With the Fermi level less than 2.65 eV below the conduction-band bottom its energy is below zero, so it would form until it had pushed the Fermi level back.", "Only the nearest neighbours are listed, so longer bonds may be left out. HSE06 often makes so wide a gap too narrow, by a few tenths of an eV or, in the widest, by over 2 eV, so levels may lie further from one edge or both than is given, and one just inside the true gap may be missed. The edges' error also passes into the formation energies of charged states, and of those with a shallow or localised carrier.", "The remaining notes are on the crystal's structure and ground state.", "Learned potentials relaxed some other structures of this formula and put them higher, and DFT didn't calculate them, so one may still be lower."]}, "run_times": {"this_property": ["Our DFT code, r²SCAN single point (16 atoms, 48 k-points): 10 s on 4 vCPUs (AMD EPYC).", "Our DFT code, HSE06 single point with band energies (16 atoms, 30 k-points, bands at 3 k-points): 73 s on 16 vCPUs (AMD EPYC).", "Our DFT code, r²SCAN single point with band energies (16 atoms, 90 k-points, bands at 4 k-points): 12 s on 4 vCPUs (AMD EPYC).", "Our DFT code, r²SCAN DFPT Γ-point phonons, permittivity and Born charges with their ground state (16 atoms, 48 k-points, 4×4×4 k-mesh for the field's response in a reduced basis, 128-point k-mesh for the sum of the electric susceptibility): 4.5 min on 16 vCPUs (AMD EPYC).", "pydefect, finite-size charge corrections, 21 runs: 1 to 4 s each on 4 vCPUs, summing to 48 s.", "Its runs, timed or not, include those on the perfect crystal, and any on an element, but not those behind its hull of competing phases."]}}